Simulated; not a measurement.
{"series": "Responses to fields and strains: GaN with 6 Li on cation sites and 12 X on cation sites, in a cell of 48 formula units, stress-free", "what_changes": "the element X", "about": "These values are gathered from the members' own records, and the series may have further members that aren't given here. A pair of members is compared in the methods that have both. The methods disagree on it if two put it in opposite orders, each by more than any stated margin, and it's otherwise too close to tell if one is within that margin. Signs are counted likewise. A percentage is null where the mean size is within the margin. Agreement between methods doesn't show that they're right.", "quantities": [{"quantity": "the wurtzite phase's static permittivity along c", "methods_and_checks": ["DFT, for one domain at 0 K, from structures that the learned potential PET-MAD proposed. Each functional has its own relaxations. Against measurements, the static permittivity of stress-free cells in r²SCAN+rVV10 had errors of +0 to +1% (2 values) in GaN."], "members": [{"member": "Ti", "r²SCAN+rVV10": 16.18, "r²SCAN": 16.76, "PBEsol": 17.2, "LDA": 16.62, "HSE06": 16.33}, {"member": "Zr", "r²SCAN+rVV10": 18.49, "r²SCAN": 18.25, "PBEsol": 20.45, "LDA": 20.42, "HSE06": 18.8}, {"member": "Hf", "r²SCAN+rVV10": 16.83, "r²SCAN": 16.2, "PBEsol": 18.45, "LDA": 18.33, "HSE06": 16.82}, {"member": "Si", "r²SCAN+rVV10": 10.48, "r²SCAN": 10.56, "PBEsol": 11.19, "LDA": 10.8, "HSE06": 10.32}], "agreement": {"margin": 0.05, "all methods": {"on_each_member's_sign": {"agree": 4, "disagree": 0}, "on_each_pair's_order": {"agree": 5, "disagree": 1}}, "r²SCAN against r²SCAN+rVV10": {"on_each_member's_sign": {"agree": 4, "disagree": 0}, "on_each_pair's_order": {"agree": 5, "disagree": 1}, "mean_difference": -0.0525, "mean_absolute_difference_as_percent_of_the_mean_size": 2.5, "mean_absolute_difference_in_changes_between_members_as_percent_of_their_mean_size": 16.0}, "PBEsol against r²SCAN+rVV10": {"on_each_member's_sign": {"agree": 4, "disagree": 0}, "on_each_pair's_order": {"agree": 6, "disagree": 0}, "mean_difference": 1.33, "mean_absolute_difference_as_percent_of_the_mean_size": 8.6, "mean_absolute_difference_in_changes_between_members_as_percent_of_their_mean_size": 17.6}, "LDA against r²SCAN+rVV10": {"on_each_member's_sign": {"agree": 4, "disagree": 0}, "on_each_pair's_order": {"agree": 6, "disagree": 0}, "mean_difference": 1.05, "mean_absolute_difference_as_percent_of_the_mean_size": 6.8, "mean_absolute_difference_in_changes_between_members_as_percent_of_their_mean_size": 23.9}, "HSE06 against r²SCAN+rVV10": {"on_each_member's_sign": {"agree": 4, "disagree": 0}, "on_each_pair's_order": {"agree": 6, "disagree": 0}, "mean_difference": 0.0725, "mean_absolute_difference_as_percent_of_the_mean_size": 1.0, "mean_absolute_difference_in_changes_between_members_as_percent_of_their_mean_size": 6.4}}}, {"quantity": "the wurtzite phase's e33, in C/m²", "methods_and_checks": ["DFT, for one domain at 0 K, from structures that the learned potential PET-MAD proposed. Each functional has its own relaxations. This quantity wasn't checked against measurements in GaN."], "members": [{"member": "Ti", "r²SCAN+rVV10": 1.38, "r²SCAN": 1.16, "PBEsol": 1.33, "LDA": 1.52, "HSE06": 0.91}, {"member": "Zr", "r²SCAN+rVV10": 2.78, "r²SCAN": 2.65, "PBEsol": 2.87, "LDA": 2.87, "HSE06": 2.82}, {"member": "Hf", "r²SCAN+rVV10": 2.76, "r²SCAN": 2.44, "PBEsol": 2.84, "LDA": 2.88, "HSE06": 2.69}, {"member": "Si", "r²SCAN+rVV10": 0.78, "r²SCAN": 0.71, "PBEsol": 0.79, "LDA": 0.86, "HSE06": 0.75}], "agreement": {"margin": 0.015, "all methods": {"on_each_member's_sign": {"agree": 4, "disagree": 0}, "on_each_pair's_order": {"agree": 5, "disagree": 0, "too_close_to_tell": 1}}, "r²SCAN against r²SCAN+rVV10": {"on_each_member's_sign": {"agree": 4, "disagree": 0}, "on_each_pair's_order": {"agree": 6, "disagree": 0}, "mean_difference": -0.185, "mean_absolute_difference_as_percent_of_the_mean_size": 9.6, "mean_absolute_difference_in_changes_between_members_as_percent_of_their_mean_size": 11.4}, "PBEsol against r²SCAN+rVV10": {"on_each_member's_sign": {"agree": 4, "disagree": 0}, "on_each_pair's_order": {"agree": 6, "disagree": 0}, "mean_difference": 0.0325, "mean_absolute_difference_as_percent_of_the_mean_size": 3.0, "mean_absolute_difference_in_changes_between_members_as_percent_of_their_mean_size": 6.6}, "LDA against r²SCAN+rVV10": {"on_each_member's_sign": {"agree": 4, "disagree": 0}, "on_each_pair's_order": {"agree": 5, "disagree": 0, "too_close_to_tell": 1}, "mean_difference": 0.108, "mean_absolute_difference_as_percent_of_the_mean_size": 5.6, "mean_absolute_difference_in_changes_between_members_as_percent_of_their_mean_size": 2.8}, "HSE06 against r²SCAN+rVV10": {"on_each_member's_sign": {"agree": 4, "disagree": 0}, "on_each_pair's_order": {"agree": 6, "disagree": 0}, "mean_difference": -0.132, "mean_absolute_difference_as_percent_of_the_mean_size": 7.9, "mean_absolute_difference_in_changes_between_members_as_percent_of_their_mean_size": 21.3}}}, {"quantity": "the wurtzite phase's d33 with its plane clamped, in pm/V", "methods_and_checks": ["DFT, for one domain at 0 K, from structures that the learned potential PET-MAD proposed. Each functional has its own relaxations. This quantity wasn't checked against measurements in GaN."], "members": [{"member": "Ti", "r²SCAN+rVV10": 5.85, "r²SCAN": 4.92, "PBEsol": 6.09, "LDA": 6.75, "HSE06": 3.89}, {"member": "Zr", "r²SCAN+rVV10": 16.13, "r²SCAN": 15.96, "PBEsol": 18.03, "LDA": 16.04, "HSE06": 17.43}, {"member": "Hf", "r²SCAN+rVV10": 16.78, "r²SCAN": 14.88, "PBEsol": 18.94, "LDA": 17.05, "HSE06": 17.31}, {"member": "Si", "r²SCAN+rVV10": 2.06, "r²SCAN": 1.9, "PBEsol": 2.26, "LDA": 2.3, "HSE06": 2.02}], "agreement": {"margin": 0.05, "all methods": {"on_each_member's_sign": {"agree": 4, "disagree": 0}, "on_each_pair's_order": {"agree": 5, "disagree": 1}}, "r²SCAN against r²SCAN+rVV10": {"on_each_member's_sign": {"agree": 4, "disagree": 0}, "on_each_pair's_order": {"agree": 5, "disagree": 1}, "mean_difference": -0.79, "mean_absolute_difference_as_percent_of_the_mean_size": 7.7, "mean_absolute_difference_in_changes_between_members_as_percent_of_their_mean_size": 11.0}, "PBEsol against r²SCAN+rVV10": {"on_each_member's_sign": {"agree": 4, "disagree": 0}, "on_each_pair's_order": {"agree": 6, "disagree": 0}, "mean_difference": 1.13, "mean_absolute_difference_as_percent_of_the_mean_size": 11.0, "mean_absolute_difference_in_changes_between_members_as_percent_of_their_mean_size": 13.9}, "LDA against r²SCAN+rVV10": {"on_each_member's_sign": {"agree": 4, "disagree": 0}, "on_each_pair's_order": {"agree": 6, "disagree": 0}, "mean_difference": 0.33, "mean_absolute_difference_as_percent_of_the_mean_size": 3.7, "mean_absolute_difference_in_changes_between_members_as_percent_of_their_mean_size": 5.5}, "HSE06 against r²SCAN+rVV10": {"on_each_member's_sign": {"agree": 4, "disagree": 0}, "on_each_pair's_order": {"agree": 5, "disagree": 1}, "mean_difference": -0.0425, "mean_absolute_difference_as_percent_of_the_mean_size": 9.4, "mean_absolute_difference_in_changes_between_members_as_percent_of_their_mean_size": 19.0}}}, {"quantity": "the wurtzite phase's thickness coupling kt², in %", "methods_and_checks": ["DFT, for one domain at 0 K, from structures that the learned potential PET-MAD proposed. Each functional has its own relaxations. This quantity wasn't checked against measurements in GaN."], "members": [{"member": "Ti", "r²SCAN+rVV10": 5.3, "r²SCAN": 3.7, "PBEsol": 5.0, "LDA": 6.5, "HSE06": 2.4}, {"member": "Zr", "r²SCAN+rVV10": 21.5, "r²SCAN": 20.8, "PBEsol": 22.2, "LDA": 20.3, "HSE06": 22.8}, {"member": "Hf", "r²SCAN+rVV10": 23.7, "r²SCAN": 20.2, "PBEsol": 24.8, "LDA": 23.2, "HSE06": 23.8}, {"member": "Si", "r²SCAN+rVV10": 1.7, "r²SCAN": 1.4, "PBEsol": 1.8, "LDA": 2.0, "HSE06": 1.6}], "agreement": {"margin": 0.15, "all methods": {"on_each_member's_sign": {"agree": 4, "disagree": 0}, "on_each_pair's_order": {"agree": 5, "disagree": 1}}, "r²SCAN against r²SCAN+rVV10": {"on_each_member's_sign": {"agree": 4, "disagree": 0}, "on_each_pair's_order": {"agree": 5, "disagree": 1}, "mean_difference": -1.52, "mean_absolute_difference_as_percent_of_the_mean_size": 11.7, "mean_absolute_difference_in_changes_between_members_as_percent_of_their_mean_size": 12.8}, "PBEsol against r²SCAN+rVV10": {"on_each_member's_sign": {"agree": 4, "disagree": 0}, "on_each_pair's_order": {"agree": 6, "disagree": 0}, "mean_difference": 0.4, "mean_absolute_difference_as_percent_of_the_mean_size": 4.2, "mean_absolute_difference_in_changes_between_members_as_percent_of_their_mean_size": 5.8}, "LDA against r²SCAN+rVV10": {"on_each_member's_sign": {"agree": 4, "disagree": 0}, "on_each_pair's_order": {"agree": 6, "disagree": 0}, "mean_difference": -0.05, "mean_absolute_difference_as_percent_of_the_mean_size": 6.1, "mean_absolute_difference_in_changes_between_members_as_percent_of_their_mean_size": 9.7}, "HSE06 against r²SCAN+rVV10": {"on_each_member's_sign": {"agree": 4, "disagree": 0}, "on_each_pair's_order": {"agree": 6, "disagree": 0}, "mean_difference": -0.4, "mean_absolute_difference_as_percent_of_the_mean_size": 8.4, "mean_absolute_difference_in_changes_between_members_as_percent_of_their_mean_size": 15.6}}}, {"quantity": "the wurtzite phase's C33, in GPa", "methods_and_checks": ["DFT, for one domain at 0 K, from structures that the learned potential PET-MAD proposed. Each functional has its own relaxations. Against measurements, the stiffness of stress-free cells in r²SCAN+rVV10 had errors of −2 to +5% (5 values) in GaN."], "members": [{"member": "Ti", "r²SCAN+rVV10": 236.0, "r²SCAN": 236.0, "PBEsol": 218.0, "LDA": 224.0, "HSE06": 234.0}, {"member": "Zr", "r²SCAN+rVV10": 173.0, "r²SCAN": 166.0, "PBEsol": 159.0, "LDA": 179.0, "HSE06": 162.0}, {"member": "Hf", "r²SCAN+rVV10": 165.0, "r²SCAN": 164.0, "PBEsol": 150.0, "LDA": 169.0, "HSE06": 155.0}, {"member": "Si", "r²SCAN+rVV10": 376.0, "r²SCAN": 371.0, "PBEsol": 352.0, "LDA": 375.0, "HSE06": 372.0}], "agreement": {"margin": 1.5, "all methods": {"on_each_member's_sign": {"agree": 4, "disagree": 0}, "on_each_pair's_order": {"agree": 6, "disagree": 0}}, "r²SCAN against r²SCAN+rVV10": {"on_each_member's_sign": {"agree": 4, "disagree": 0}, "on_each_pair's_order": {"agree": 6, "disagree": 0}, "mean_difference": -3.25, "mean_absolute_difference_as_percent_of_the_mean_size": 1.4, "mean_absolute_difference_in_changes_between_members_as_percent_of_their_mean_size": 3.6}, "PBEsol against r²SCAN+rVV10": {"on_each_member's_sign": {"agree": 4, "disagree": 0}, "on_each_pair's_order": {"agree": 6, "disagree": 0}, "mean_difference": -17.8, "mean_absolute_difference_as_percent_of_the_mean_size": 7.5, "mean_absolute_difference_in_changes_between_members_as_percent_of_their_mean_size": 4.7}, "LDA against r²SCAN+rVV10": {"on_each_member's_sign": {"agree": 4, "disagree": 0}, "on_each_pair's_order": {"agree": 6, "disagree": 0}, "mean_difference": -0.75, "mean_absolute_difference_as_percent_of_the_mean_size": 2.4, "mean_absolute_difference_in_changes_between_members_as_percent_of_their_mean_size": 8.5}, "HSE06 against r²SCAN+rVV10": {"on_each_member's_sign": {"agree": 4, "disagree": 0}, "on_each_pair's_order": {"agree": 6, "disagree": 0}, "mean_difference": -6.75, "mean_absolute_difference_as_percent_of_the_mean_size": 2.8, "mean_absolute_difference_in_changes_between_members_as_percent_of_their_mean_size": 4.7}}}]}